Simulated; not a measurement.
{"formula": "Li5Au2Tl", "space_group": "I4/mmm", "property": "orbital make-up of the electronic states", "method": {"name": "r²SCAN, with Löwdin's projections of the states", "program": "our DFT code", "known_error": "In our tests on 61 crystals, our DFT code and VASP agreed within 0.05 eV on a centre and 1 point on a share nine times in ten, but another choice of orbitals often changes a share by 10 to 60% of itself, and typically moves a centre by 0.1 eV, or by 0.3 for an early metal's d and 0.7 for a metal's p."}, "notes": ["Our DFT code projects the states on free atoms' orbitals, made orthogonal by Löwdin's method, and our own script averages over energy, so counts and shares are approximate.", "A shell's centre is the mean energy of the middle 80% of its filled states, over all its element's atoms, and its marks are the means around their 10% and 90% points. Its count includes its share of the bonds, so a formally empty shell has one too.", "Energies are from the Fermi level, and states are counted down to −12 eV, or −17 for Tl 6s and Tl 6p. A shell may have gaps between its marks, so its centre is a mean and needn't be a level. Weight in a distant band can pull a mark far out, and the centre too.", "Densities of states are of both spins, and are converged to about 5%, except beside narrow peaks and in dips. Those at the Fermi level are averaged over about 0.1 eV, so beside a steep edge they take in its tail.", "These states are calculated without spin–orbit coupling, which would split Au 5d and Tl 6p."], "caution": "Some of these results are doubtful; see the notes after them.", "values": {"filled_shells": {"Au 5d": {"electrons_per_atom": 9.8, "centre_eV": -4.48, "lower_mark_eV": -5.4, "upper_mark_eV": -3.5}, "Tl 6s": {"electrons_per_atom": 1.6, "centre_eV": -6.57, "lower_mark_eV": -7.5, "upper_mark_eV": -2.9}, "Tl 6p": {"electrons_per_atom": 2.8, "centre_eV": -1.32, "lower_mark_eV": -3.6, "upper_mark_eV": -0.2}}, "states_at_the_fermi_level_per_eV_per_atom": 0.33, "mean_states_per_eV_per_atom_in_ranges_from_the_fermi_level": {"−1.5 to 0 eV": 0.29, "−0.3 to 0 eV": 0.32, "0 to 0.3 eV": 0.29, "0 to 1.5 eV": 0.27}, "shares_at_the_fermi_level_percent": {"Tl 6p": 49, "Au 5d": 4, "Tl 6s": 2, "the rest": 44}, "states_at_the_fermi_level_per_eV_per_atom_of_its_element": {"Au 5d": 0.056, "Tl 6s": 0.057, "Tl 6p": 1.29}}, "structure": {"cell": {"a": 4.311, "c": 14.401}, "sites": [["Li", "2a", 0, 0, 0], ["Li", "8g", 0, 0.5, 0.1419], ["Au", "4e", 0, 0, 0.2486], ["Tl", "2b", 0, 0, 0.5]], "relaxed_in": "r²SCAN", "starting_structure": "a calculated one from the Alexandria database"}, "ground_state": {"method": "r²SCAN", "program": "our DFT code", "energy_above_hull_meV_per_atom": 16, "magnetic_order": "none"}, "notes_on_the_results": {"notes": ["Within 1.5 eV of the Fermi level the density of states, per eV and atom and averaged over about 0.1 eV, is highest (0.33) at +1.40 eV. Within 1.5 eV of the Fermi level it is lowest (0.21) at +0.70 eV.", "The rest of the states lies in shells that aren't named, such as most elements' outer s, or in no orbital, as between the atoms. At the Fermi level it is so large that the named shells are a poor description. Most metals' empty p shells aren't projected on, so their neighbours' counts and shares take in part of that weight."]}, "run_times": {"this_property": ["Our DFT code, r²SCAN single point with density of states (8 atoms, 9×9×9 k-mesh, 16×16×16 k-mesh for the density of states): 12 s on 16 vCPUs (Intel Xeon)."]}}